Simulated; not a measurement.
{"formula": "Y5Ga3", "space_group": "P4/ncc", "property": "optical response and colour of a metal", "method": {"name": "r²SCAN", "program": "dft", "known_error": "In our tests on 21 metals, its reflectance near 633 nm missed the measured one by 4 percentage points in the median, but by 19 to 28 in copper, TiN and AuAl₂, and in an earlier test by 38 in VN."}, "notes": ["The spectrum is that of independent particles, without local fields or spin–orbit coupling. The free electrons' damping isn't calculated, but taken as 0.1 eV. The transitions between bands are smeared by 0.1 eV, and their lifetimes, which would smooth peaks and dips, are left out.", "A reflectance is a flat surface's at normal incidence, and the colour is that of its mirror reflection in daylight. They and ε are means over polarisations. The film is free-standing and has that mean ε, and the sunlight is AM1.5G. The sphere is far smaller than the wavelength, and a value for a range is a mean over photon energy.", "These are the figures of the magnetic order that is given, and can change much with that order. The plasma energy and colour can be far off if the moments are false.", "The lowest plasmon is taken as the first energy at which ε₁ rises through zero with an ε₂ under 2, or under 5 if that zero is sharp. The strongest peak of energy loss can lie far higher. Over 8 eV ε₁ often grazes zero, so the plasmon can be many eV wide, and another zero could have counted. Its energy hasn't been tested against measurement."], "caution": "The crystal's structure or ground state is in some doubt; see the notes after the results.", "values": {"unscreened_plasma_energy_of_free_electrons_eV": 1.66, "least_unscreened_plasma_energy_over_polarisations_eV": 1.47, "polarisation_of_plasmon_and_onset": "across c", "lowest_plasmon_eV": 13.34, "interband_onset_eV": null, "reflectance_percent": {"450 nm": 33, "550 nm": 48, "633 nm": 61, "650 nm": 62}, "permittivity_at_633_nm": {"ε1": -6.7, "ε2": 12}, "interband_ε2": {"0.5 eV": 45, "0.75 eV": 41, "1 eV": 38, "1.25 eV": 35, "1.5 eV": 27, "2 eV": 11, "3 eV": 7.3, "5 eV": 7.9}, "plasmonic_quality_−ε1/ε2_at_633_nm": 0.58, "colour_CIELAB": {"L*": 75, "a*": 5, "b*": 18, "C*": 19}, "sunlight_absorbed_by_an_opaque_piece_percent": 45, "daylight_through_a_10_nm_film_percent": 44, "width_of_hyperbolic_range_eV": 0.0, "absorption_of_a_small_sphere_in_water_um2_per_um3": {"400 to 700 nm": 26, "700 to 1350 nm": 4.9}, "mean_interband_ε2_from_800_to_2500_nm": 37}, "structure": {"origin_choice": 2, "cell": {"a": 7.644, "c": 14.175}, "sites": [["Y", "4c", 0.25, 0.25, 0.2363], ["Y", "16g", 0.0878, 0.5726, 0.3961], ["Ga", "4c", 0.25, 0.25, 0.0044], ["Ga", "8f", 0.1282, 0.8718, 0.25]], "relaxed_in": "r²SCAN", "starting_structure": "a measured one from the Crystallography Open Database"}, "ground_state": {"method": "r²SCAN", "program": "dft", "energy_above_hull_meV_per_atom": 10, "magnetic_order": "ferromagnetic", "kind_of_order_is_decided_in_this_method": false}, "notes_on_the_results": {"notes": ["The free electrons' plasma energy is 1.66 eV (1.8 across c and 1.5 along c). The plasmon is given for light polarised across c, where the crystal conducts best. That polarisation's ε₁ first rises through zero at 0.33 eV, but with an ε₂ of 66 that is too damped to count as a plasmon. The lowest zero that is sharp, or has little loss, is the plasmon at 13.34 eV.", "Up to 8 eV, the mean ε₂ of the transitions between bands has a local peak of 8.8 at 4.6 eV. For light polarised across c, the ε₂ of the transitions between bands is already over 1 at 0.3 eV, the lowest energy that is looked at, so no onset is given. A clear window, in which it stays under 1 just above the plasmon, is looked for only where the plasmon lies under 5 eV.", "At 633 nm, depending on the polarisation, it reflects 62% across c and 57% along c, a contrast of 6 points by the unrounded values.", "Between 0.5 and 5 eV, a small sphere of it in water absorbs with its most prominent peak at 2.39 eV, where its cross-section for each volume is 33 μm² per μm³ and ε is −1.3 + 6.1i for the polarisation that absorbs most. By 5 eV that cross-section has risen further, to 56. The sphere's plasmon needs ε₁ near −3.5 and a small ε₂.", "From 4.52 eV to 5.28 eV, ε₁ is negative for one polarisation and positive for another, and that is the widest of several such stretches. But to count as hyperbolic it has to be larger in size than ε₂ in both, and no such range is 0.05 eV wide. Within that stretch it comes nearest at 4.75 eV, where ε is 0.96 + 8.9i across c and −0.86 + 8.0i along c.", "The remaining notes are on the crystal's structure and ground state.", "The magnetic order is undecided, since the lowest states are too close to rank with confidence. DFT often gives a metal weak moments that the real one lacks, so this one's may not be real."]}, "run_times": {"this_property": ["r²SCAN single point with independent-particle optics (32 atoms, 128 k-points, 519 bands, k·p interpolation between the k-points, spin-polarised): 8.0 min on 16 vCPUs (AMD EPYC)."]}}